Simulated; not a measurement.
{"formula": "KLi3Mn4F12", "space_group": "Im-3", "property": "electric field gradients and quadrupole couplings", "method": {"name": "r²SCAN+U (U = 1.7 eV on Mn)", "program": "dft", "known_error": "In our tests on 74 crystals, none a known magnet or with a U, 83 quadrupole couplings lay typically 10% from the measured ones, but small ones can be far off, and in four salts with nearly degenerate d orbitals Fe's Mössbauer splittings were mostly 1.6 to 3 times too large."}, "notes": ["The gradients are for atoms at rest. Vzz is the tensor's principal value of largest size. A coupling is the size of eQVzz/h, for the isotope's tabulated quadrupole moment Q (Stone, IAEA, INDC(NDS)-0833, 2021).", "The gradients are those of the magnetic state, whose order, uneven filling of the orbitals or slight distortion can give a site a gradient or an asymmetry that the structure's symmetry forbids. Where it makes a site's atoms differ, the largest is given. An NQR line leaves out the hyperfine field of that order, which would split it.", "The remaining notes are on the crystal's structure and ground state.", "In our tests on five chlorides and bromides, the gap in r²SCAN with a U was up to 1.5 eV too narrow. We have tested no fluoride, whose gap may be several eV too narrow.", "r²SCAN+U can choose the wrong magnetic order, or give one to a crystal that really has none."], "structure": {"cell": {"a": 7.838}, "sites": [["K", "2a", 0, 0, 0], ["Li", "6b", 0, 0.5, 0.5], ["Mn", "8c", 0.25, 0.25, 0.25], ["F", "24g", 0, 0.1715, 0.3165]], "relaxed_in": "r²SCAN+U (U = 1.7 eV on Mn)", "starting_structure": "a calculated one from the Alexandria database"}, "values": {"sites": {"K": {"Vzz_1e21_V_per_m2": 0.0}, "Li": {"Vzz_1e21_V_per_m2": 0.33, "asymmetry": 0.09, "isotope": "7Li", "quadrupole_coupling_size_MHz": 0.315, "highest_NQR_line_MHz": 0.158}, "Mn": {"Vzz_1e21_V_per_m2": 0.99, "asymmetry": 0.0, "Vzz_axis": "along ⟨111⟩", "isotope": "55Mn", "quadrupole_coupling_size_MHz": 7.91, "highest_NQR_line_MHz": 2.37}, "F": {"Vzz_1e21_V_per_m2": 5.01, "asymmetry": 0.66}}}, "ground_state": {"method": "r²SCAN+U", "program": "dft", "energy_above_hull_meV_per_atom": 39, "magnetic_order": "antiferromagnetic"}, "notes_on_the_results": {"notes": ["Among the atoms of Mn, Vzz lies along 4 different directions.", "By Löwdin's projections, Mn's d orbitals hold 5.20 electrons, and dxy + dx²−y² − (dxz + dyz)/2 − dz² is 0.00, with z along the axis of Vzz. These counts move charge from anions to cations, so they compare only between sites with like neighbours, and to about 0.03 electron. A positive imbalance makes Vzz more positive, but uneven p orbitals, which aren't counted, often outweigh it."]}, "run_times": {"this_property": ["r²SCAN+U single point with electric field gradients (40 atoms, 108 k-points, spin-polarised): 41 s on 16 vCPUs (Intel Xeon).", "r²SCAN+U single point (40 atoms, 108 k-points, spin-polarised): 44 s on 16 vCPUs (Intel Xeon).", "Together these used 23 vCPU-minutes."]}}